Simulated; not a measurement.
{"formula": "CuAlS2", "space_group": "I-42d", "property": "the elastic constants, and the bulk, shear and Young's moduli", "method": {"name": "small strains, starting from the crystal as relaxed in BLYP", "program": "our DFT code", "run_in": "BLYP", "as_run": ["Our DFT code strained the relaxed crystal, in BLYP."], "in_general": "The cell is strained slightly along each independent direction, its atoms are relaxed, and the elastic constants are read from the stresses, in the ground state's own method and magnetic order. The moduli are Hill's means for a dense polycrystal at 0 K. They say how a perfect crystal gives at first, and nothing of when it yields or breaks. Our DFT code, VASP or ABINIT gives the forces and stresses, and our own scripts fit the constants to them. Outside our DFT code they also relax the atoms, and they correct VASP's stress for its cutoff."}, "notes": ["Our DFT code strained the relaxed crystal, in BLYP."], "values": {"bulk_modulus_in_GPa": 68, "shear_modulus_in_GPa": 36, "Young's_modulus_in_GPa": 92}, "structure": {"cell": {"a": 5.436, "c": 10.689}, "sites": [["Cu", "4a", 0, 0, 0], ["Al", "4b", 0, 0, 0.5], ["S", "8d", 0.2625, 0.25, 0.125]], "relaxed_in": "BLYP", "starting_structure": "a measured one from the Crystallography Open Database"}, "notes_on_the_results": {"notes": ["Elastic constants in GPa (atoms relaxed under strains of about 1%, x along a and y in the plane of a and b): C₁₁ = 97.4, C₁₂ = 50.7, C₁₃ = 54.3, C₃₃ = 102, C₄₄ = 49.0, C₆₆ = 47.5.", "A polycrystal, by Hill's mean: bulk modulus 68.4 GPa, shear modulus 36.0 GPa, Young's modulus 91.8 GPa, Poisson's ratio 0.28."]}, "run_times": {"this_calculation": ["Our DFT code, BLYP relaxation in a fixed cell for the elastic constants, 4 runs (8 atoms, 147 k-points): from 17 s (5 steps) to 27 s (6 steps) on 4 vCPUs (AMD EPYC), summing to 85 s."]}}